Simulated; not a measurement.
{"formula": "BaZrO3", "space_group": "Pm-3m", "property": "elastic stiffness", "method": {"name": "r²SCAN, from the stresses under strains of about 1% with the atoms relaxed, at 0 K", "program": "dft", "known_error": "In our tests of r²SCAN on semiconductors and insulators without moments, the bulk modulus was typically 6% from the measured one (167 crystals), and the shear modulus 4%, mostly too high (57)."}, "notes": ["The constants are the independent ones, in Voigt's notation.", "The first three moduli are a polycrystal's, as Hill's means of Reuss's and Voigt's bounds, and they give the sound speeds and the Debye temperature. The hydrostatic bulk modulus is a single crystal's, in the limit of zero pressure. The minimum conductivity is Cahill's estimate of what vibrations alone would carry in the same solid fully disordered, at high temperature, and isn't the crystal's.", "An elastically stable crystal can still have unstable vibrations.", "The remaining notes are on the crystal's structure and ground state.", "The gap in r²SCAN is typically 20 to 30% too narrow, by our tests."], "structure": {"cell": {"a": 4.205}, "sites": [["Ba", "1a", 0, 0, 0], ["Zr", "1b", 0.5, 0.5, 0.5], ["O", "3c", 0, 0.5, 0.5]], "relaxed_in": "r²SCAN", "starting_structure": "a measured one from the Crystallography Open Database"}, "values": {"bulk_modulus_GPa": 163, "shear_modulus_GPa": 101, "young_modulus_GPa": 250, "poisson_ratio": 0.24, "elastically_stable": true, "elastic_constants_GPa": {"C11": 319, "C12": 85.6, "C44": 91.0}, "density_g_per_cm3": 6.18, "hydrostatic_bulk_modulus_GPa": 163, "bulk_modulus_bounds_GPa": [163, 163], "shear_modulus_bounds_GPa": [99.8, 101], "universal_anisotropy_index": 0.08, "bulk_over_shear_modulus": 1.63, "young_moduli_along_x_y_z_GPa": [283, 283, 283], "linear_compressibilities_along_x_y_z_per_TPa": [2.04, 2.04, 2.04], "longitudinal_sound_speed_km_per_s": 6.94, "transverse_sound_speed_km_per_s": 4.04, "mean_sound_speed_km_per_s": 4.48, "debye_temperature_K": 542, "minimum_lattice_thermal_conductivity_W_per_m_K": 1.4}, "measured": ["The measured isotropic shear modulus is 97.2 GPa, at 298 K, on a 96% dense polycrystal (Goretta et al., Physica C: Superconductivity, 1998).", "The measured isotropic Young's modulus is 240.5 GPa, at 298 K, on a 96% dense polycrystal (Goretta et al., Physica C: Superconductivity, 1998).", "The measured isotropic Poisson's ratio is 0.237, at 298 K, on a 96% dense polycrystal (Goretta et al., Physica C: Superconductivity, 1998).", "The measured Debye temperature is 544 K, by ultrasonic pulse echo (quoted by Knight, Journal of Materials Science, 2020).", "Crystals usually soften as they warm, so a modulus that is measured at room temperature tends to lie below the true one at 0 K.", "Measured: Poisson's ratio 0.31.", "Measured: Young's modulus 243 GPa.", "Measured: density 6.24 g/cm³ (cubic perovskite).", "Measured: density 6.26 g/cm³ (cubic, theoretical density).", "Measured: density 6.232 g/cm³ (perovskite type, X-ray cell volume).", "Measured: shear modulus 103 GPa (cubic perovskite).", "Measured: shear modulus 103 GPa."], "ground_state": {"method": "r²SCAN", "program": "dft", "energy_above_hull_meV_per_atom": 0, "magnetic_order": "none"}, "run_times": {"this_property": ["r²SCAN relaxation in a fixed cell for the elastic constants, 2 runs (5 atoms, 256 k-points, 1 step): 5 to 6 s each on 4 vCPUs (Intel Xeon)."]}}